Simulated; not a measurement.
{"formula": "CsLaHgTe3", "space_group": "Cmcm", "property": "effective masses", "method": {"name": "r²SCAN+rVV10 without spin–orbit coupling or phonons, as the bare bands' conductivity masses, averaged over each edge's carriers at 300 K", "program": "The DFT code and BoltzTraP2 26.3.1", "known_error": "In our tests against HSE06 with spin–orbit coupling, r²SCAN's mean masses were 8% off for the electrons of 12 semiconductors and 13% off for the holes of nine, which were mostly too light."}, "notes": ["A carrier's mass is the harmonic mean over directions.", "The distance to the next band is the least at one k-point, among the states within 0.1 eV of the edge.", "Spin–orbit coupling on its heavy atoms can change the masses markedly.", "The remaining notes are on the crystal's structure and ground state.", "The gap in r²SCAN+rVV10 is typically 20 to 30% too narrow, by our tests.", "With spin–orbit coupling a gap in r²SCAN+rVV10 is usually too narrow, so it needn't be nearer the real one than the gap without."], "structure": {"cell": {"a": 4.643, "b": 16.595, "c": 12.112}, "sites": [["Cs", "4c", 0, 0.252, 0.25], ["La", "4a", 0, 0, 0], ["Hg", "4c", 0, 0.5428, 0.25], ["Te", "4c", 0, 0.9339, 0.25], ["Te", "8f", 0, 0.3691, 0.5523]], "relaxed_in": "r²SCAN+rVV10", "starting_structure": "a calculated one from the Open Quantum Materials Database"}, "values": {"electron_mass_mₑ": 0.3, "electron_masses_by_direction_mₑ": {"along a": 0.21, "along c": 0.3, "along b": 0.52}, "electron_density_of_states_mass_mₑ": 0.29, "effective_density_of_conduction_states_at_300_K_per_cm3": 4e+18, "conduction_bottom_at": "Γ", "distance_to_the_next_conduction_band_eV": 0.64, "hole_mass_mₑ": 0.6, "hole_masses_by_direction_mₑ": {"along a": 0.26, "along b": 1.8, "along c": 1.8}, "hole_density_of_states_mass_mₑ": 0.85, "effective_density_of_valence_states_at_300_K_per_cm3": 2e+19, "valence_top_at": "Γ", "distance_to_the_next_valence_band_eV": 0.07}, "ground_state": {"method": "r²SCAN+rVV10", "program": "dft", "energy_above_hull_meV_per_atom": 0, "magnetic_order": "none"}, "run_times": {"this_property": ["r²SCAN+rVV10 single point with band energies, 6 runs (12 atoms, 24 k-points): from 11 s (bands at 28 k-points) to 69 s (bands at 87 k-points) on 16 vCPUs (Intel Xeon), summing to 3.7 min.", "BoltzTraP2, band interpolation and Boltzmann transport (12 atoms, 6 bands, 398 irreducible k-points): 10 s on 4 vCPUs (AMD EPYC).", "Together these used 60 vCPU-minutes."]}}